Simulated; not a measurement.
{"formula": "ZnAs2O4", "space_group": "P2_1/c", "property": "point defect", "of": {"defect": "interstitial As"}, "method": {"name": "HSE06 supercell at one k-point, with the atoms held where r²SCAN+rVV10 left them after a search in PBEsol, and corrected for its size", "program": "VASP 6.6.1, with our DFT code for the band gap and the permittivities, and pydefect 0.10.1 for the correction", "known_error": "This sort of defect wasn't checked systematically, but donors' levels deeper than 0.1 eV were 0.3 eV from measured ones on average, and anion vacancies' 0.5 eV."}, "notes": ["Charges from +3 to −1 were calculated, in a supercell of 112 atoms whose images lie 10.0 Å apart. There, at one mean-value k-point, away from Γ, VASP relaxed 19 defect structures with PBEsol, and then, with r²SCAN+rVV10, the best at each charge that the defect held. A relaxation stops, often at its first step in the second functional, once it is predicted to gain under 4 meV more in the first or 8 meV in the second, and that gain is counted. One that runs out of steps may have up to 50 meV left. The size correction (after Kumagai and Oba) uses a static permittivity of 6.7 to 9.8 by axis.", "The search stops at a charge of +3, though the defect has more electrons to lose. So a level may be missing where the Fermi level is low.", "Only its likeliest places were calculated, so a lower one may have been missed. Only the nearest neighbours are listed, so longer bonds may be left out.", "The remaining notes are on the crystal's structure and ground state.", "The gap in r²SCAN+rVV10 is typically 20 to 30% too narrow, by our tests."], "caution": "Some of these results are doubtful; see the notes after them.", "structure": {"cell": {"a": 4.531, "b": 4.989, "c": 17.469, "beta": 91.07}, "sites": [["Zn", "4e", 0.2452, 0.0122, 0.2487], ["As", "4e", 0.0094, 0.7267, 0.0906], ["As", "4e", 0.4926, 0.7175, 0.9068], ["O", "4e", 0.0093, 0.2346, 0.8091], ["O", "4e", 0.1097, 0.6204, 0.9117], ["O", "4e", 0.3915, 0.6295, 0.0836], ["O", "4e", 0.496, 0.2372, 0.6936]], "relaxed_in": "r²SCAN+rVV10", "starting_structure": "a measured one from the Crystallography Open Database"}, "values": {"host_band_gap_eV": 4.84, "stable_charges": null, "transition_levels": [{"charges": "+3/+1", "above_valence_band_eV": 1.42, "below_conduction_band_eV": 3.43}, {"charges": "+1/-1", "above_valence_band_eV": 2.76, "below_conduction_band_eV": 2.09}]}, "ground_state": {"method": "r²SCAN+rVV10", "program": "our DFT code", "energy_above_hull_meV_per_atom": 0, "magnetic_order": "none"}, "notes_on_the_results": {"notes": ["VASP then ran HSE06 on five of the defect's structures and on the perfect cell, with the atoms held. Those are the states that were stable in r²SCAN or might become so, and the hybrid hasn't tested any other charge. The valence-band top is the perfect cell's highest level, moved by r²SCAN's step from its k-point to the true top, and the gap of 4.8 eV is HSE06's by our DFT code.", "The study in r²SCAN has these doubts. A separate search, for the crystal's doping limits, found this defect lower, with a formation energy at the valence-band top of −3.90 eV at a charge of +5 and −2.43 eV at +4. So which charges are stable isn't settled, nor is any level or energy that this undercuts. The hybrid ran only on its structures, so a level beside a charge of +5 and +4 isn't settled here either.", "As the Fermi level rises through the gap, the defect's charge seems to go from +3 to +1, then −1. (+3/+1) lies 1.42 eV above the valence-band top and 3.43 eV below the conduction-band bottom. It takes more than one electron at once (negative U), and there the charge +2 lies 0.50 eV higher. (+1/−1) lies 2.76 eV above the valence-band top and 2.09 eV below the conduction-band bottom. It takes more than one electron at once, but there the charge 0 lies 0.01 eV higher, so near that a negative U isn't shown.", "Counting from the valence-band top, the study from r²SCAN+rVV10's energies, in the same gap, has (+3/+1) at 1.44 eV; (+1/0) at 2.51 eV; (0/−1) at 2.76 eV.", "At a charge of +3, it has 3 O at 1.75 to 1.88 Å, and one Zn atom has moved 1.4 Å away from it. At a charge of +1, it has 1 O at 1.78 Å, and one As atom has moved 1.0 Å away from it. At a charge of −1, it has 1 O at 1.77 Å, and one O atom has moved 1.6 Å away from it.", "HSE06 often makes so wide a gap too narrow, by a few tenths of an eV or, in the widest, by over 2 eV, so levels may lie further from one edge or both than is given, and one just inside the true gap may be missed.", "The remaining notes are on the crystal's structure and ground state.", "An estimate puts this formula's other structure higher. It rests on a stored DFT result in our DFT code's r²SCAN+D4, shifted by a fit to the scale of our DFT code's r²SCAN+rVV10. Only the shift depends on a structure that a learned potential relaxed."]}, "run_times": {"this_property": ["Our DFT code, r²SCAN single point, 2 runs (28 atoms): 12 s (24 k-points) and 58 s (96 k-points) on 4 vCPUs (Intel Xeon).", "Our DFT code, r²SCAN single point with band energies, 4 runs (28 atoms): from 17 s (50 k-points, bands at 4 k-points) to 98 s (24 k-points, bands at 32 k-points) on 4 vCPUs, summing to 4.3 min.", "Our DFT code, HSE06 single point with band energies (28 atoms, 18 k-points, bands at 2 k-points): 3.2 min on 16 vCPUs (Intel Xeon Platinum 8124M).", "Our DFT code, r²SCAN DFPT Γ-point phonons, permittivity and Born charges with their ground state (28 atoms, 24 k-points, further k-points of its own for the field's response): 3.6 min on 4 vCPUs (AMD EPYC).", "pydefect, finite-size charge corrections, 25 runs: 2 to 4 s each on 4 vCPUs (AMD EPYC), summing to 84 s.", "Its runs, timed or not, include those on the perfect crystal, and the semilocal search for the defect's structures."]}}